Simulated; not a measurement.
{"formula": "Sc6GeP2Te3", "space_group": "C2/m", "property": "orbital make-up of the electronic states", "method": {"name": "r²SCAN, with Löwdin's projections of the states", "program": "our DFT code", "known_error": "In our tests on 61 crystals, our DFT code and VASP agreed within 0.05 eV on a centre and 1 point on a share nine times in ten, but another choice of orbitals often changes a share by 10 to 60% of itself, and typically moves a centre by 0.1 eV, or by 0.3 for an early metal's d and 0.7 for a metal's p."}, "notes": ["Our DFT code projects the states on free atoms' orbitals, made orthogonal by Löwdin's method, and our own script averages over energy, so counts and shares are approximate.", "A shell's centre is the mean energy of the middle 80% of its filled states, over all its element's atoms, and its marks are the means around their 10% and 90% points. Its count includes its share of the bonds, so a formally empty shell has one too.", "Energies are from the Fermi level, and states are counted down to −17 eV. A shell may have gaps between its marks, so its centre is a mean and needn't be a level. Weight in a distant band can pull a mark far out, and the centre too.", "Densities of states are of both spins, and are converged to about 5%, except beside narrow peaks and in dips. Those at the Fermi level are averaged over about 0.1 eV, so beside a steep edge they take in its tail.", "The rest of the states lies in shells that aren't named, such as most elements' outer s, or in no orbital, as between the atoms. Most metals' empty p shells aren't projected on, so their neighbours' counts and shares take in part of that weight.", "The d shell of Sc is wide enough to take in part of the neighbours' states, so its weight in the filled states and at the Fermi level can be too high.", "These states are calculated without spin–orbit coupling, which would split Te 5p."], "values": {"filled_shells": {"Sc 3d": {"electrons_per_atom": 1.8, "centre_eV": -2.79, "lower_mark_eV": null, "upper_mark_eV": -0.4}, "Ge 4s": {"electrons_per_atom": 1.4, "centre_eV": -8.59, "lower_mark_eV": -8.9, "upper_mark_eV": -7.1}, "Ge 4p": {"electrons_per_atom": 3.4, "centre_eV": -2.07, "lower_mark_eV": -4.3, "upper_mark_eV": -1.2}, "P 3p": {"electrons_per_atom": 4.1, "centre_eV": -3.47, "lower_mark_eV": -4.9, "upper_mark_eV": -2.5}, "Te 5s": {"electrons_per_atom": 1.7, "centre_eV": -12.21, "lower_mark_eV": -12.8, "upper_mark_eV": -11.0}, "Te 5p": {"electrons_per_atom": 4.7, "centre_eV": -3.82, "lower_mark_eV": -5.3, "upper_mark_eV": -2.2}}, "states_at_the_fermi_level_per_eV_per_atom": 0.39, "mean_states_per_eV_per_atom_in_ranges_from_the_fermi_level": {"−1.5 to 0 eV": 0.22, "−0.3 to 0 eV": 0.33, "0 to 0.3 eV": 0.42, "0 to 1.5 eV": 0.71}, "shares_at_the_fermi_level_percent": {"Sc 3d": 85, "Te 5p": 5, "Ge 4p": 2, "P 3p": 2, "the rest": 6}, "states_at_the_fermi_level_per_eV_per_atom_of_its_element": {"Sc 3d": 0.66, "Ge 4s": 0.003, "Ge 4p": 0.099, "P 3p": 0.042, "Te 5s": 0.002, "Te 5p": 0.074}}, "structure": {"cell": {"a": 17.505, "b": 3.94, "c": 8.07, "beta": 105.16}, "sites": [["Sc", "4i", 0.1597, 0, 0.11], ["Sc", "4i", 0.1767, 0, 0.5609], ["Sc", "4i", 0.4906, 0, 0.7674], ["Ge", "2a", 0, 0, 0], ["P", "4i", 0.3327, 0, 0.6644], ["Te", "2c", 0, 0, 0.5], ["Te", "4i", 0.3334, 0, 0.1668]], "relaxed_in": "r²SCAN", "starting_structure": "a calculated one from the Alexandria database"}, "ground_state": {"method": "r²SCAN", "program": "our DFT code", "energy_above_hull_meV_per_atom": 30, "magnetic_order": "none"}, "notes_on_the_results": {"notes": ["Part of Sc 3d lies far down, among the s bands, which pull its lower mark down to −7.3 eV, so that isn't given as a value.", "Within 1.5 eV of the Fermi level the density of states, per eV and atom and averaged over about 0.1 eV, is highest (1.48) at the upper end of that range. Within 1.5 eV of the Fermi level it is lowest (0.11) at −0.75 eV."]}, "run_times": {"this_property": ["Our DFT code, r²SCAN single point with density of states (12 atoms, 405 k-points, 2,601-point k-mesh for the density of states): 91 s on 16 vCPUs (AMD EPYC)."]}}